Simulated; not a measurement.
{"formula": "CaSb2O6", "space_group": "P-31m", "property": "point defect", "of": {"defect": "Fe on Sb's site"}, "method": {"name": "r²SCAN supercell at one k-point, searched from several starting structures in PBEsol, relaxed in VASP, given its energies by single points in our DFT code, corrected for its size, and set against HSE06's band edges", "program": "VASP 6.6.1 for the supercells' structures, with our DFT code for their energies, our DFT code for the band edges and the permittivity, and pydefect 0.10.1 for the correction", "known_error": "Twenty-nine levels of Ti to Cu, nearly all in tetrahedral semiconductors, were 0.2 eV from measured ones on average, but both in gaps of over 3.5 eV were 0.8 too high; formation energies were 0.5 eV off for Schottky and Frenkel pairs, nearly all in halides, and a like calculation of neutral oxygen vacancies was 0.8 eV off. All those tests but the oxygen vacancies' had VASP's energies for the supercells, and not our DFT code's. The cells weren't relaxed again in our DFT code, which would usually change the energies only slightly. A capture's relaxation and emission peak are more sensitive to that."}, "notes": ["Charges from +3 to −3 were calculated, in a supercell of 72 atoms whose images lie 10.1 Å apart. There, at one mean-value k-point, away from Γ, VASP relaxed 32 defect structures with PBEsol, and then, with r²SCAN, the best at each charge that the defect held. A relaxation stops, often at its first step in the second functional, once it is predicted to gain under 4 meV more in the first or 8 meV in the second, and that gain is counted. One that runs out of steps may have up to 50 meV left. The size correction (after Kumagai and Oba) uses a static permittivity of 7.1 to 9.8 by axis.", "The remaining notes are on the crystal's structure and ground state.", "The gap in r²SCAN is typically 20 to 30% too narrow, by our tests."], "caution": "Some of these results are doubtful; see the notes after them.", "values": {"host_band_gap_eV": 4.78, "stable_charges": [1, 0, -1, -2], "further_charges_may_be_stable": true, "transition_levels": [{"charges": "+1/0", "above_valence_band_eV": 0.8, "below_conduction_band_eV": 3.98}, {"charges": "0/-1", "above_valence_band_eV": 3.05, "below_conduction_band_eV": 1.73}, {"charges": "-1/-2", "above_valence_band_eV": 3.72, "below_conduction_band_eV": 1.06}], "formation_energy_with_fermi_level_at_valence_band_top_eV": {"+1": 0.73, "0": 1.53, "-1": 4.59, "-2": 8.31}, "formation_energy_with_fermi_level_in_mid_gap_eV": 1.53, "growth_for_these_energies": {"favours_the_defect": "most", "chemical_potentials_from_elements_at_0_K_eV": {"Fe": -2.57, "Sb": -2.9}, "in_equilibrium_with": ["O₂ gas at 1000 K and 1 bar", "solid Ca₂Sb₂O₇ from the Materials Project", "solid Fe₂O₃ from the Materials Project"]}, "unpaired_electrons": {"+1": 4, "0": 3, "-1": null, "-2": 5}, "capture_of_a_carrier": {"charge_before": -1, "captures": "hole", "zero_phonon_line_eV": 3.05, "relaxation_energy_eV": 0.69, "mean_phonon_energy_meV": 64, "huang_rhys_factor": 10.7, "classical_barrier_to_nonradiative_capture_eV": 2.03, "emission_peak_if_radiative_eV": 2.37, "emission_width_at_300_K_eV": 0.54}}, "structure": {"cell": {"a": 5.257, "c": 5.032}, "sites": [["Ca", "1a", 0, 0, 0], ["Sb", "2d", "1/3", "2/3", 0.5], ["O", "6k", 0.3682, 0, 0.2832]], "relaxed_in": "r²SCAN", "starting_structure": "a measured one from the Crystallography Open Database"}, "ground_state": {"method": "r²SCAN", "program": "our DFT code", "energy_above_hull_meV_per_atom": 0, "magnetic_order": "none"}, "notes_on_the_results": {"notes": ["Aligned by the mean electrostatic potential, HSE06's valence-band top lies 0.86 eV below r²SCAN's, and its conduction-band bottom 0.32 eV above r²SCAN's, whose gap is 3.59 eV with the supercell's settings. These values leave out spin–orbit coupling, which hardly changes the ground state's gap. Unless it is said below, a deep level stays put while those edges move, so its depth changes by that edge's shift.", "The formation energies and levels are from single points in our DFT code with r²SCAN, at the same k-point, on the structures that VASP relaxed: the perfect cell's and the defect's at charges of +3, +2, +1, 0, −1, −2 and −3. The elements' energies are our DFT code's too, as the chemical potentials are. The structures, the spins, the orbitals that decide which states count and the relaxation that follows a capture are VASP's. So are r²SCAN's own gap and band edges above, and the energy by which the perfect crystal traps a carrier, which therefore compares only roughly with the energies here.", "At a charge of −2, with five unpaired electrons and 86% of the atoms' spin on one Fe, it has 6 O at 2.03 Å, where Sb had 6 O at 1.99 Å. At a charge of −1, with two unpaired electrons and 91% of the atoms' spin on one Fe, it has 6 O at 1.88 to 1.94 Å, where Sb had 6 O at 1.99 Å. At a charge of 0, with three unpaired electrons and 87% of the atoms' spin on one Fe, it has 6 O at 1.87 Å, where Sb had 6 O at 1.99 Å. At a charge of +1, with four unpaired electrons and 64% of the atoms' spin on one Fe, it has 6 O at 1.86 Å, where Sb had 6 O at 1.99 Å. At a charge of +2, with five unpaired electrons and 49% of the atoms' spin on one Fe, it has 6 O at 1.85 Å, where Sb had 6 O at 1.99 Å.", "At a charge of −1 the defect can capture a hole from the valence-band top, which frees 3.05 eV. The atoms then move, by 1.1 amu^½ Å in mass-weighted distance, and give 0.69 eV to phonons, so the emission peaks at 2.37 eV. Of that relaxation, 0.39 eV is the correction for the cell's size, mostly for the ions' polarisation beyond it. The motion and its forces are only those within the cell. By the forces that set off that motion, the phonons' mean energy is 64 meV, and so the Huang–Rhys factor is 11. That makes the band 0.49 eV wide at half its height in the cold, and 0.54 eV at 300 K. The two states' parabolas cross 2.0 eV up, which is the classical barrier to capture without light. Any error in HSE06's gap passes into these energies. Stiff modes rule the phonons' mean energy, so the Huang–Rhys factor is a lower bound. This isn't the light of a transition within Fe's own d or f shells, which wasn't calculated. The hole is taken from its band's edge, though by this method it first traps itself in this crystal, by 0.76 eV, which would lower the zero-phonon line by as much. In our tests in GaN, this method's emission peaks were 0.15 to 0.9 eV too low.", "Where Fe has a partly filled d or f shell, its levels are less sure, since r²SCAN misplaces such a shell. The spin isn't settled, since with four unpaired electrons the charge of −1 lies only about 0.08 eV higher than with two. At a charge of +3 a state with two unpaired electrons lay lowest in PBEsol, but had some of its charge in a band. So the one that was kept, with no unpaired electrons, may be an excited state, and that charge more stable than it seems.", "At a charge of +2, but for the move of the valence-band top to HSE06's, holes are bound hardly more deeply than in the perfect crystal, if at all, and may lie on the host. So that charge isn't counted. Whether a charge more positive than +1 is stable isn't known, since that turns on an energy that this method can't give.", "These numbers aren't settled, and are only for information. With the Fermi level at the valence-band top, the formation energy came out at 1.56 eV at a charge of +3 and 0.33 eV at +2. Counted from the valence-band top, the runs put the level (+2/+1) at 0.41 eV.", "With the Fermi level at the valence-band top, the formation energy is 15.39 eV at a charge of −3. By these runs that charge is never stable, and in a larger cell the defect may not keep it.", "O₂ is taken as no richer than at 1000 K and 1 bar, and all else is at 0 K. With the Fermi level less than 0.63 eV below the conduction-band bottom its energy is below zero, so it would form until it had pushed the Fermi level back.", "The level (+1/0) lies inside r²SCAN's own valence band, and would leave the gap if it moved with that edge to HSE06's. By this method, the last hole at a charge of +1 is bound hardly more deeply, if at all, than one that traps itself in the perfect crystal, which gains 0.76 eV with its self-interaction avoided. So it may belong or pass to the host, and that charge may not be stable. Only the nearest neighbours are listed, so longer bonds may be left out. HSE06 often makes so wide a gap too narrow, by a few tenths of an eV or, in the widest, by over 2 eV, so levels may lie further from one edge or both than is given, and one just inside the true gap may be missed. The edges' error also passes into the formation energies of charged states, and of those with a shallow or localised carrier."]}, "run_times": {"this_property": ["Our DFT code, r²SCAN single point (9 atoms, 96 k-points): 4 s on 4 vCPUs (AMD EPYC).", "Our DFT code, HSE06 single point with band energies (9 atoms, 4×4×4 k-mesh, bands at 2 k-points): 21 s on 16 vCPUs (AMD EPYC).", "Our DFT code, r²SCAN single point with band energies (9 atoms, 150 k-points, bands at 4 k-points): 7 s on 4 vCPUs (AMD EPYC).", "Our DFT code, r²SCAN DFPT Γ-point phonons, permittivity and Born charges with their ground state (9 atoms, 96 k-points, further k-points of its own for the field's response): 13 s on 16 vCPUs (AMD EPYC).", "pydefect, finite-size charge corrections, 38 runs: 2 to 5 s each on 4 vCPUs, summing to 84 s.", "Our DFT code, r²SCAN single point, 8 runs (72 atoms, 1 k-point): from 22 s (charged cell) to 88 s (spin-polarised) on 4 vCPUs, summing to 6.0 min.", "Its runs, timed or not, include those on the perfect crystal, and any on an element, but not those behind its hull of competing phases."]}}